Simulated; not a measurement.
{"formula": "Cs2RhF6", "space_group": "I4/mmm", "property": "relaxed structure and formation energy", "method": {"name": "r²SCAN", "program": "dft", "known_error": "On oxides and halides in our tests, it missed measured formation enthalpies by 0.07 eV per atom and volumes by 1% on average. Its competing phases and elements may have used any of our builds. Put on one zero, their energies agreed within 0.13 meV per atom in nine of ten, but about one magnetic run in fifty ended in another state."}, "notes": ["A learned potential took the relaxation's first steps, and DFT finished it. No distortion of lower symmetry was looked for, except any that an order of spins or orbitals brings, so the crystal may be unstable against one.", "The hull is built from a list of measured and predicted phases of these elements, in the same method. Most of those were relaxed by a learned potential and then loosely by DFT, which in a few left the potential's cell as it was.", "In our tests the cohesive energies of 22 transition metals missed by 0.4 eV per atom on average, and a compound carries its elements' errors in proportion.", "A label such as F1 counts that element's sites, in the structure's order.", "The formation energy is relative to bcc Cs, fcc Rh and F₂ molecules.", "The calculation leaves out spin–orbit coupling, which is strong on Rh, and can change or remove the moments, and with them the order and any gap.", "r²SCAN can choose the wrong magnetic order, or give one to a crystal that really has none."], "caution": "Some of these results are doubtful; see the notes after them.", "structure": {"cell": {"a": 6.265, "c": 9.324}, "sites": [["Cs", "4d", 0, 0.5, 0.25], ["Rh", "2a", 0, 0, 0], ["F", "4e", 0, 0, 0.2099], ["F", "8h", 0.2148, 0.2148, 0]], "relaxed_in": "r²SCAN", "before_relaxation": {"source": "a calculated one from the Alexandria database", "space_group": "Fm-3m", "cell": {"a": 9.188}, "sites": [["Cs", "8c", 0.25, 0.25, 0.25], ["Rh", "4a", 0, 0, 0], ["F", "24e", 0.2129, 0, 0]]}}, "values": {"formation_energy_eV_per_atom": -2.476, "energy_above_hull_meV_per_atom": 0, "cohesive_energy_eV_per_atom": 3.82, "band_gap_eV": 0.49, "gap_is_direct": false, "least_direct_gap_eV": 0.51, "density_g_per_cm3": 4.38, "volume_Å3_per_atom": 20.33, "magnetic_order": "ferromagnetic", "kind_of_order_is_decided_in_this_method": false, "net_moment_μB_per_formula_unit": 1.0, "dimensions_of_bonding": 3, "is_polar": false, "nearest_neighbours_Å": {"Rh–F": 1.9, "Cs–F": 3.15}, "neighbours": {"Cs": "12 F (4 at 3.15 and 8 at 3.23 Å) [distorted CsF₁₂ cuboctahedron]", "Rh": "6 F (4 at 1.90 and 2 at 1.96 Å) [RhF₆ octahedron]", "F1": "1 Rh at 1.96 Å and 4 Cs at 3.15 Å", "F2": "1 Rh at 1.90 Å and 4 Cs at 3.23 Å"}, "shortest_distances_of_other_pairs_Å": {"Cs–Rh": 3.9}, "lowest_mixture_of_other_formulas": [{"formula": "Cs3RhF7", "space_group": "P4/mbm", "share_of_atoms": 0.611, "formation_energy_eV_per_atom": -2.546, "structure_is_from": "Alexandria"}, {"formula": "CsRhF5", "space_group": "P2_12_12_1", "share_of_atoms": 0.389, "formation_energy_eV_per_atom": -2.215, "structure_is_by_analogy": true}], "energy_above_that_mixture_meV_per_atom": -58}, "notes_on_the_results": {"notes": ["Another state ties with parallel spins, which are shown by convention.", "The lowest orders that were compared lie within 1 meV per magnetic atom of each other, so in this method the crystal would order only below about 10 K, if at all, unless other pairs of spins couple more strongly.", "The crystal's relaxation began in space group Fm-3m with 9 atoms in the primitive cell, and didn't keep that symmetry.", "Another structure of this formula, one from the Materials Project in space group P-3m1, lies 1 meV per atom above the crystal, which counts as a tie, and its volume is about 8% smaller.", "The magnetic order is undecided, since the lowest states are too close to rank with confidence.", "The starting structure's symmetry leaves electrons in a partly filled degenerate level, so strains that split it were tried too, and led to this state.", "The band gap is indirect, from Γ to the zone-boundary point k = (0, 0, 1). Both edges of the gap belong to the minority spin. The least direct gap within one spin lies at the zone-boundary point k = (0, 0, 1). Here k is in the reciprocal axes of the conventional cell.", "Without a U, the gap in r²SCAN of a compound with moments on an open d shell can be several times too narrow."]}, "run_times": {"relaxation_and_ground_state": ["The learned potential PET-MAD, first guess at the structure, which DFT may not use (9 atoms): 9 s on 4 vCPUs (Intel Xeon).", "r²SCAN single point, 8 runs (9 atoms, spin-polarised): from 7 s (4×4×4 k-mesh, light settings) to 15 s (8×8×8 k-mesh) on 4 vCPUs, summing to 91 s.", "r²SCAN relaxation (9 atoms, 6×6×6 k-mesh, spin-polarised, 3 steps): 10 s on 16 vCPUs (AMD EPYC).", "r²SCAN single point, 11 runs: from 6 s (9 atoms, 75 k-points, spin-polarised, light settings) to 29 s (18 atoms, 32 k-points, spin-polarised, light settings) on 4 vCPUs, summing to 2.8 min.", "r²SCAN single point, 3 runs (spin-polarised): from 7 s (18 atoms, 108 k-points) to 53 s (36 atoms, 60 k-points) on 16 vCPUs, summing to 82 s.", "r²SCAN relaxation, 3 runs (spin-polarised): from 8 s (18 atoms, 64 k-points, 6 steps) to 72 s (36 atoms, 36 k-points, 5 steps) on 16 vCPUs, summing to 91 s.", "r²SCAN single point with band energies (9 atoms, 200 k-points, bands at 70 k-points, spin-polarised): 9 s on 16 vCPUs (Intel Xeon).", "r²SCAN single point with band energies (9 atoms, 200 k-points, bands at 6 k-points, spin-polarised): 18 s on 4 vCPUs (Intel Xeon).", "Together these used 70 vCPU-minutes."]}}